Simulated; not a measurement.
{"formula": "Sr7Os4O19", "space_group": "C2/m", "property": "surface energy and work function", "of": {"face": "(1 0 0)", "termination": "2 O, with Sr at 0.68 Å beneath it as cut"}, "method": {"name": "r²SCAN on a slab", "program": "dft", "known_error": "In our r²SCAN tests on four faces of Fe and Ni, work functions were 0.25 to 1.0 eV too low, and Fe's mean surface energy matched measurement; other magnets' are untested."}, "notes": ["The slab was started in the crystal's magnetic order, and no other was tried at the face.", "The surface stress is rough: in our test on one face of a metal, it went from 0.8 to 1.9 N/m with the mesh and the thickness.", "The moments are sizes, for each element's outermost atoms, however deep those lie. Each is within a sphere whose radius is about 0.4 of its atom's shortest bond, so a change in that bond at the face changes the value by that alone.", "The cut isn't flat, but goes round some atoms.", "The cut breaks 24.2 Sr–O (2.64 to 2.67 Å) bonds per nm², for the two new faces together.", "The slab is bare and stoichiometric. A learned potential (PET-OMat) chose its cut and starting positions, from which r²SCAN relaxed it. A reconstruction may have been missed, and no other thickness was tried.", "The values leave out spin–orbit coupling.", "The remaining notes are on the crystal's structure and ground state.", "Without a U, r²SCAN can turn an insulating oxide or halide with moments into a metal.", "The magnetic orders were compared without spin–orbit coupling, which is strong on Os, and can change which is lowest.", "r²SCAN can give a metal moments that are too large, or that the real one lacks, and can choose the wrong order."], "structure": {"cell": {"a": 13.645, "b": 5.569, "c": 10.387, "beta": 98.66}, "sites": [["Sr", "2a", 0, 0, 0], ["Sr", "4i", 0.0832, 0, 0.6674], ["Sr", "4i", 0.2934, 0, 0.9113], ["Sr", "4i", 0.3606, 0, 0.5448], ["Os", "4i", 0.1695, 0, 0.2822], ["Os", "4i", 0.4654, 0, 0.1771], ["O", "2b", 0, 0.5, 0], ["O", "4i", 0.103, 0, 0.4316], ["O", "4i", 0.1981, 0, 0.1175], ["O", "4i", 0.4535, 0, 0.3552], ["O", "8j", 0.0709, 0.2541, 0.2158], ["O", "8j", 0.1263, 0.2542, 0.8753], ["O", "8j", 0.2428, 0.2614, 0.6518]], "relaxed_in": "r²SCAN", "starting_structure": "a calculated one from the Materials Cloud three-dimensional crystals database, as copied in the data set Massive Atomic Diversity", "slab": {"atoms": 60, "thickness_A": 13.5, "surface_cell": {"a": 5.57, "b": 10.39, "gamma": 90.0}}}, "values": {"surface_energy_J_per_m2": 0.67, "work_function_eV": 4.37, "tensile_surface_stress_averaged_over_directions_N_per_m": 0.1, "outer_atoms_move_out_from_slab_middle_A": {"O": -0.01}, "moment_within_spheres_of_topmost_atoms_μB": {"Os": 0.41}, "their_moment_within_spheres_in_the_crystal_μB": {"Os": 0.52}}, "ground_state": {"method": "r²SCAN", "program": "dft", "energy_above_hull_meV_per_atom": 0, "magnetic_order": "antiferromagnetic"}, "notes_on_the_results": {"notes": ["The remaining notes are on the crystal's structure and ground state.", "Against the structure on which the magnetic orders were first compared, the lowest one's relaxation shifts atoms by up to 0.05 Å."]}, "run_times": {"this_property": ["The learned potential PET-OMat, first guess at the structure, which DFT may not use (60 atoms): 10 s on 4 vCPUs (Intel Xeon).", "The learned potential PET-OMat, screening and relaxations of candidate slabs, 6 runs: from 10 s (at most 96 atoms) to 15 min (at most 169 atoms, 6 faces) on 16 vCPUs (AMD EPYC), summing to 26 min.", "r²SCAN relaxation in a fixed cell, 3 runs (spin-polarised, cell with vacuum): from 3.1 min (60 atoms, 28 k-points, 8 steps) to 6.0 min (120 atoms, 12 k-points, 7 steps) on 16 vCPUs, summing to 12 min.", "r²SCAN single point, 6 runs (spin-polarised): from 2.8 min (60 atoms, 300 k-points) to 9.9 min (60 atoms, 280 k-points) on 16 vCPUs, summing to 39 min.", "r²SCAN single point with band energies (120 atoms, 24 k-points, bands at 14 k-points, spin-polarised, cell with vacuum): 8.4 min on 16 vCPUs (AMD EPYC).", "Together these used 23 vCPU-hours.", "These runs were for 3 cuts of its faces together."]}}